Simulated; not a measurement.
{"material": "amorphous SiO₂/largely crystalline HfO₂ with an oxide layer of 75% In and 25% Sr", "family": "dipole layers between amorphous silica and largely crystalline hafnia", "design": {"dopant": "In", "codopant": "Sr", "share": 25}, "added_cations_1e14_per_cm2": {"In": 5.44, "Sr": 1.81}, "method": "Learned potentials made this structure. NEP89 quenched the two films, and PET-MAD relaxed them, and then, with every mass set to 25 u, melted the middle of the stack at 5000 K, held it at 3200 K for 4.5 ps, cooled it to 1400 K in 9 ps and then to 100 K, and relaxed it. r²SCAN at 500 eV (PAW, Γ point, dipole correction) then relaxed it for up to 12 steps, towards 0.12 eV/Å. Atoms tagged 0 stayed where the potentials put them, and those tagged 2 moved as one body. The undoped stacks' and crystalline oxides' values were calculated beforehand in the DFT code, with the same PAW files. A threshold shift is the vacuum step of a blank, which is the same stack with a layer of HfO₂, less this stack's.", "check_against_measurements": "This method missed its check: for six elements, differences between mean shifts were 0.32 V off, where 0.25 was allowed and predicting no change gives 0.44. That supports a large change's direction, and not its size. The other quantities are unchecked. No measured shift was compared for In. Measured with Sr alone, in other stacks: the most negative of five caps of unknown dose (Kirsch et al., Applied Physics Letters, 2008), whose shifts were 0.25 to 0.6 V in size (Sivasubramani et al., VLSI Symposium 2007).", "limits": "There is no silicon channel, gate metal or fixed charge, and the layer was put at the interface by hand. The potentials have no explicit long-range electrostatics. PET-MAD's energies favour large dipoles more than r²SCAN's do, so it probably exaggerates differences between layers. The slab's free faces can set its gap. The melt's height is fixed by an assumed volume for each oxide, which the added thickness mostly repeats.", "note": "This is one small glass. Its step scatters from glass to glass by 0.6 to 1.2 V, depending on the layer, so only the mean of many is a prediction. A state's shares are as the DFT code divides it among the atoms, and another division would give other shares.", "zero_of_the_shifts": "The blank only adds HfO₂ to HfO₂, which should shift nothing, yet its vacuum step lies 0.26 ± 0.05 V from that of the stack with no layer, for an unknown cause. So the zero of these shifts is unsure by about that much, and those from the blank were mostly more negative than the measured ones.", "threshold_shift_of_all_cells_V": {"mean": -0.549, "standard_error": 0.076, "cells": 127, "mean_from_the_stack_with_no_layer": -0.278}, "r2SCAN": {"vacuum_step_hafnia_less_silica_eV": -1.955, "slab_gap_eV": 3.126, "highest_filled_state_shares": {"O": 0.96, "Si": 0.02, "Hf": 0.01, "In": 0.01, "Sr": 0.0}, "lowest_empty_state_shares": {"O": 0.55, "Si": 0.02, "Hf": 0.05, "In": 0.37, "Sr": 0.02}, "threshold_shift_V": 0.572, "largest_force_left_eV_per_angstrom": 0.103, "dopants": {"In": {"effective_coordination_number": 4.37, "oxygen_bond_angstrom": 2.095, "share_of_its_oxygens_on_Si": 0.48, "share_of_its_oxygens_on_Hf": 0.43}, "Sr": {"effective_coordination_number": 5.95, "oxygen_bond_angstrom": 2.619, "share_of_its_oxygens_on_Si": 0.42, "share_of_its_oxygens_on_Hf": 0.58}}, "Si_O_Si_bridges": 42, "oxygens_on_one_Si": 12, "O_O_bonds": 0}, "structure_from_the_learned_potentials": {"cell_angstrom": [10.5, 10.5, 29.0], "elements": "O O O O O O O O Si O Si O O O Si O Si O O Si O Si O O Si Si Si O O O Si O O O Si O Si O O O Si O O O O O O O O Si Si Si Si O Si O O O O Si O O Si O Si O Si O O O Si Si Hf O O Hf Hf O O O O Hf O O O O O Hf O Hf O O O O Hf O O Hf O Hf O Hf O O O O O O Hf O O O O Hf Hf Hf O Hf O O Hf O O O Hf O Hf O O O Hf Hf O O Hf O Hf O O O Hf O Hf O In O O In O Sr In O Sr In O O O O O In In O O", "tags": "0010101011011011001010000001111001010101011010001010001011110011101010112121222212122121111211212112121222112222121121221121221221221121111212111111111111111111111", "positions_angstrom": [[5.346, 7.885, 5.476], [6.791, 5.822, 5.877], [4.928, 0.409, 11.499], [0.037, 2.566, 6.692], [5.633, 5.833, 11.484], [3.437, 4.273, 8.111], [7.442, 4.412, 12.891], [1.665, 0.792, 5.724], [4.053, 9.507, 11.256], [6.694, 1.386, 9.987], [1.586, 2.216, 6.486], [7.466, 4.696, 10.101], [8.444, 1.442, 12.345], [2.336, 8.826, 7.223], [8.028, 0.703, 9.44], [1.855, 3.547, 10.002], [7.77, 0.373, 6.325], [4.191, 5.452, 5.853], [5.74, 3.095, 11.559], [1.474, 7.513, 7.699], [5.487, 4.453, 16.046], [8.383, 5.905, 6.146], [7.542, 0.557, 7.921], [5.347, 9.317, 7.673], [9.937, 8.491, 5.936], [5.214, 8.133, 8.787], [2.143, 9.734, 5.862], [10.377, 3.197, 11.637], [7.658, 8.317, 12.088], [4.183, 8.596, 9.91], [9.748, 1.685, 11.464], [5.153, 6.782, 7.872], [8.458, 3.424, 8.012], [5.275, 2.349, 14.332], [2.932, 2.97, 8.926], [4.361, 8.605, 12.56], [5.375, 6.476, 6.275], [9.252, 7.269, 10.247], [8.534, 5.994, 7.772], [2.562, 10.079, 11.129], [9.028, 3.075, 6.514], [5.458, 10.102, 16.909], [10.052, 4.727, 9.423], [8.937, 9.77, 6.026], [0.65, 8.368, 11.589], [9.098, 7.178, 5.4], [3.725, 9.862, 5.421], [1.899, 6.135, 6.919], [9.336, 1.568, 9.87], [8.52, 4.809, 8.882], [7.968, 8.28, 10.482], [2.922, 4.879, 6.68], [5.168, 9.394, 6.044], [10.449, 7.977, 7.391], [8.164, 8.614, 13.612], [0.84, 8.941, 5.157], [6.647, 7.938, 9.606], [0.361, 0.578, 11.857], [8.412, 9.755, 10.035], [0.532, 4.266, 10.612], [6.382, 10.398, 5.611], [2.355, 1.893, 7.873], [1.288, 9.782, 12.074], [4.136, 2.214, 9.687], [5.331, 1.789, 10.67], [8.192, 1.866, 5.817], [4.509, 3.698, 14.888], [2.261, 3.598, 5.889], [1.396, 7.259, 9.301], [8.988, 4.465, 5.662], [0.366, 7.156, 10.574], [6.594, 4.556, 11.501], [3.915, 2.49, 23.417], [3.215, 3.171, 15.711], [2.626, 4.243, 23.787], [5.467, 9.677, 18.853], [1.25, 4.242, 22.318], [0.128, 9.492, 22.021], [7.907, 5.985, 21.827], [7.902, 9.487, 21.826], [1.811, 9.052, 17.438], [3.912, 9.49, 23.418], [3.831, 0.334, 19.424], [5.381, 5.991, 22.02], [5.066, 7.74, 23.839], [8.316, 7.132, 14.361], [2.654, 9.49, 21.835], [1.38, 2.645, 16.235], [8.022, 1.668, 15.352], [0.094, 2.516, 19.39], [2.042, 2.529, 18.21], [7.872, 7.739, 23.779], [6.571, 0.612, 20.175], [1.852, 9.581, 13.587], [1.249, 7.743, 22.319], [9.11, 3.799, 19.639], [2.621, 0.74, 23.789], [5.503, 4.343, 18.112], [4.927, 2.77, 19.185], [3.918, 5.99, 23.415], [9.166, 7.384, 19.125], [6.501, 4.242, 22.312], [3.955, 8.361, 18.908], [10.312, 7.743, 23.843], [5.068, 4.241, 23.84], [2.624, 7.743, 23.791], [0.762, 7.471, 15.595], [1.47, 4.073, 20.2], [9.16, 9.49, 23.41], [2.658, 5.994, 21.834], [0.13, 2.492, 22.021], [5.376, 9.492, 22.022], [5.174, 7.313, 15.077], [9.162, 2.491, 23.411], [0.492, 9.545, 15.103], [0.077, 7.966, 17.738], [5.064, 0.742, 23.842], [2.218, 9.481, 19.422], [7.87, 0.743, 23.775], [10.311, 0.741, 23.839], [2.231, 5.857, 19.609], [7.122, 2.986, 17.807], [7.873, 4.244, 23.788], [6.72, 7.875, 20.19], [6.494, 0.742, 22.31], [7.904, 2.499, 21.827], [8.677, 9.615, 19.817], [0.133, 5.993, 22.026], [10.315, 4.24, 23.841], [1.424, 0.92, 20.21], [1.247, 0.742, 22.317], [9.162, 5.989, 23.413], [9.093, 1.137, 19.731], [7.045, 9.499, 14.407], [6.496, 7.742, 22.309], [3.819, 5.375, 18.565], [3.181, 2.173, 19.767], [7.522, 9.598, 18.264], [1.122, 0.882, 15.527], [2.656, 2.488, 21.836], [7.686, 6.214, 19.666], [5.378, 2.492, 22.022], [7.46, 2.482, 19.698], [6.602, 4.406, 20.128], [6.803, 6.293, 15.762], [10.189, 2.418, 17.469], [1.185, 6.242, 17.998], [7.209, 2.445, 13.547], [8.535, 5.322, 16.261], [3.31, 7.171, 16.739], [4.81, 6.636, 13.118], [0.769, 5.737, 11.338], [4.664, 10.238, 14.495], [7.598, 10.315, 16.28], [0.046, 9.48, 19.142], [9.479, 9.206, 16.488], [0.167, 3.97, 15.263], [6.595, 6.078, 17.976], [9.597, 9.353, 13.728], [10.046, 5.926, 14.967], [8.68, 3.29, 16.422], [4.087, 4.839, 13.848], [1.591, 7.698, 20.226]]}, "structure_after_r2SCAN": {"cell_angstrom": [10.5, 10.5, 29.0], "elements": "O O O O O O O O Si O Si O O O Si O Si O O Si O Si O O Si Si Si O O O Si O O O Si O Si O O O Si O O O O O O O O Si Si Si Si O Si O O O O Si O O Si O Si O Si O O O Si Si Hf O O Hf Hf O O O O Hf O O O O O Hf O Hf O O O O Hf O O Hf O Hf O Hf O O O O O O Hf O O O O Hf Hf Hf O Hf O O Hf O O O Hf O Hf O O O Hf Hf O O Hf O Hf O O O Hf O Hf O In O O In O Sr In O Sr In O O O O O In In O O", "tags": "0010101011011011001010000001111001010101011010001010001011110011101010112121222212122121111211212112121222112222121121221121221221221121111212111111111111111111111", "positions_angstrom": [[5.346, 7.885, 5.476], [6.791, 5.822, 5.877], [4.664, 0.454, 11.561], [0.037, 2.566, 6.692], [5.457, 5.809, 11.351], [3.437, 4.273, 8.111], [7.238, 4.517, 12.895], [1.665, 0.792, 5.724], [3.868, 9.524, 11.194], [6.568, 1.016, 10.083], [1.586, 2.216, 6.486], [7.453, 4.722, 10.095], [8.352, 1.568, 12.436], [2.336, 8.826, 7.223], [7.992, 0.629, 9.449], [1.86, 3.524, 10.019], [7.77, 0.373, 6.325], [4.191, 5.452, 5.853], [5.784, 3.043, 11.461], [1.474, 7.513, 7.699], [5.034, 4.612, 15.861], [8.383, 5.905, 6.146], [7.542, 0.557, 7.921], [5.347, 9.317, 7.673], [9.937, 8.491, 5.936], [5.214, 8.133, 8.787], [2.143, 9.734, 5.862], [10.348, 3.213, 11.644], [7.485, 8.446, 11.965], [4.153, 8.637, 9.866], [9.625, 1.746, 11.507], [5.153, 6.782, 7.872], [8.458, 3.424, 8.012], [4.923, 2.457, 14.187], [2.932, 2.97, 8.926], [4.099, 8.605, 12.487], [5.375, 6.476, 6.275], [9.205, 7.203, 10.287], [8.534, 5.994, 7.772], [2.362, 10.043, 11.04], [9.028, 3.075, 6.514], [4.986, 10.169, 16.75], [10.052, 4.712, 9.422], [8.937, 9.77, 6.026], [0.549, 8.332, 11.647], [9.098, 7.178, 5.4], [3.725, 9.862, 5.421], [1.899, 6.135, 6.919], [9.162, 1.634, 9.931], [8.52, 4.809, 8.882], [7.966, 8.28, 10.423], [2.922, 4.879, 6.68], [5.168, 9.394, 6.044], [10.449, 7.977, 7.391], [7.878, 8.774, 13.506], [0.84, 8.941, 5.157], [6.652, 7.943, 9.552], [0.201, 0.583, 11.828], [8.55, 9.686, 9.912], [0.533, 4.255, 10.616], [6.382, 10.398, 5.611], [2.355, 1.893, 7.873], [1.128, 9.796, 12.059], [4.158, 2.206, 9.629], [5.27, 1.708, 10.662], [8.192, 1.866, 5.817], [4.114, 3.793, 14.7], [2.261, 3.598, 5.889], [1.366, 7.281, 9.313], [8.988, 4.465, 5.662], [0.332, 7.138, 10.583], [6.505, 4.605, 11.438], [3.392, 2.824, 23.251], [2.795, 3.285, 15.496], [2.103, 4.577, 23.621], [4.971, 9.912, 18.716], [0.727, 4.576, 22.152], [-0.395, 9.826, 21.855], [7.384, 6.319, 21.661], [7.379, 9.821, 21.66], [1.299, 9.321, 17.231], [3.389, 9.824, 23.252], [3.34, 0.626, 19.204], [4.858, 6.325, 21.854], [4.543, 8.074, 23.672], [7.944, 7.288, 14.245], [2.131, 9.824, 21.669], [0.942, 2.864, 16.059], [7.59, 1.829, 15.312], [-0.382, 2.852, 19.227], [1.596, 2.867, 18.046], [7.349, 8.072, 23.613], [6.065, 0.929, 20.019], [1.653, 9.698, 13.606], [0.726, 8.077, 22.153], [8.62, 4.11, 19.456], [2.098, 1.074, 23.623], [5.002, 4.606, 17.92], [4.456, 3.064, 19.042], [3.395, 6.324, 23.249], [8.643, 7.708, 19.037], [5.978, 4.575, 22.146], [3.415, 8.624, 18.775], [9.789, 8.076, 23.676], [4.545, 4.574, 23.674], [2.101, 8.077, 23.625], [0.38, 7.626, 15.506], [0.988, 4.41, 20.042], [8.637, 9.824, 23.244], [2.134, 6.328, 21.668], [-0.393, 2.826, 21.855], [4.853, 9.826, 21.856], [4.768, 7.383, 14.896], [8.639, 2.825, 23.245], [0.175, 9.712, 15.052], [-0.416, 8.189, 17.647], [4.541, 1.075, 23.676], [1.707, 9.795, 19.23], [7.348, 1.077, 23.609], [9.788, 1.075, 23.673], [1.785, 6.179, 19.451], [6.649, 3.272, 17.657], [7.35, 4.577, 23.622], [6.124, 8.191, 20.006], [5.97, 1.076, 22.144], [7.381, 2.833, 21.661], [8.222, 9.973, 19.684], [-0.39, 6.327, 21.86], [9.792, 4.573, 23.675], [0.94, 1.242, 20.044], [0.724, 1.076, 22.151], [8.639, 6.323, 23.247], [8.621, 1.468, 19.62], [6.718, 9.668, 14.232], [5.973, 8.076, 22.143], [3.336, 5.659, 18.354], [2.702, 2.469, 19.598], [7.073, 9.942, 18.146], [0.66, 1.094, 15.4], [2.133, 2.822, 21.669], [7.132, 6.544, 19.5], [4.855, 2.826, 21.856], [6.969, 2.796, 19.543], [6.096, 4.725, 19.967], [6.417, 6.473, 15.615], [9.744, 2.647, 17.324], [0.693, 6.472, 17.882], [6.905, 2.51, 13.454], [8.148, 5.557, 16.221], [2.865, 7.441, 16.54], [4.508, 6.63, 12.938], [0.768, 5.726, 11.329], [4.274, 10.392, 14.31], [7.176, 10.454, 16.135], [-0.437, 9.804, 18.952], [9.032, 9.343, 16.337], [-0.28, 4.156, 15.09], [6.088, 6.362, 17.796], [9.325, 9.47, 13.646], [9.649, 6.116, 14.859], [8.223, 3.512, 16.295], [3.699, 4.868, 13.585], [1.056, 8.017, 20.043]]}, "run_times": ["melt and quench of 2 cells with the learned potential PET-MAD, 64 runs (163 atoms): 2,027 to 4,912 s each on 4 vCPUs (AMD EPYC, Intel Xeon).", "r²SCAN relaxation, 127 runs (163 atoms): 136 to 1,043 s each on 16 vCPUs (AMD EPYC, Intel Xeon).", "HSE06 single point, 4 runs (163 atoms): 420 to 833 s each on 16 vCPUs (AMD EPYC, Intel Xeon)."]}